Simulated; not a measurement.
{"fragment": "SiH2I", "formula": "SiH2I", "covered_by": "(Cp)*, 3 in the cell, or 1.9 a nm²", "abbreviations": {"Cp": "cyclopentadienyl, C5H5"}, "face": "NiSi(111)", "about": "Part of a network of reactions for the thermal atomic layer deposition of NiSi on itself. The slab was cut from the crystal at rev-vdW-DF2's lattice (a = 5.156, b = 3.364, c = 5.600 Å), and is 8.2 Å thick, with its lowest 57% of atoms held and Ni and Si outermost. In rev-vdW-DF2 it had the lowest surface energy, by only 1 to 3%, of 39 endings of 9 low-index faces that aren't polar, each in its smallest cell, at chemical potentials midway between those of the film's equilibria with its two neighbouring solids. In rev-vdW-DF2's tests of this slab with Cl, CO and an adatom, a finer k-mesh than the energies' moved an energy of adsorption by up to 0.01 eV (0.8%), a wider cell (where the site was the same) by 0.009 eV (0.7%), and more held layers by 0.03 eV (2.3%), where the percentages are of those energies' mean size.", "method": "Plane-wave PAW DFT in our DFT code. rev-vdW-DF2 made the structures and vibrations, from starts that learned potentials proposed, and r²SCAN+rVV10, optB88-vdW and RPBE are single points on those structures. optB88-vdW is close kin to rev-vdW-DF2, so their agreement shows little. RPBE has no dispersion, so it binds large fragments too weakly, to the slab and to each other. A star marks what is adsorbed. Energies are electronic, with no zero-point energy unless they say so. PET-MAD ran with D3 dispersion. The slab is Ni56Si64, with its lowest 68 atoms held, in a cell of 1.54 nm² by 25 Å, with a dipole correction. Its k-mesh is 2×2 shifted for structures and 3×3 shifted for energies, which are extrapolated from a Gaussian smearing of 0.2 eV. Each energy had a search for lower electronic states. rev-vdW-DF2's also tested for a magnet, and the other methods have spin only where it found one. In a bond or a structure the slab's atoms are marked (s) and the layer's (l), and z is from the slab's highest atom under the layer alone. Atoms count as bonded within 1.22 times the sum of their covalent radii plus 0.1 Å, and hollows of different stacking aren't told apart. Wavenumbers are with the slab held still, so by the reduced mass the stretch of a bond to one of its atoms is too low, by up to about half where that atom is much the lighter. The layer is held still too, so the stretch of a heavy atom's bond to one of its light atoms can be several times too low. The layer's copies are spectators, and whatever the equation names is added to them. Every structure has that same count, which stay whole on the slab but are arranged anew, and its energy is taken against the layer alone, as its own search arranged it, which needn't be the lowest way. What is added can squeeze the spectators into the rest of a small cell, which can cost more than on a wide face at this coverage. Only a metal atom that is added, bare or in a complex, may bond to spectators, and not if one of its ligands is their like. Any other bond to one counts as another species, and so as another step. Whether such a layer would form, or last at a process's temperature, isn't tested here.", "the_layer_alone_in_rev-vdW-DF2": {"copies_by_their_bonds": {"C to 1 Si (×3)": 3}}, "known_errors": ["Against 9 binding energies of H, O and small molecules on Ru, Rh and Ir, derived from measurements, the mean absolute error was 0.33 eV (29% of the mean size) in rev-vdW-DF2, 0.49 (43%) in r²SCAN+rVV10, 0.33 (29%) in optB88-vdW and 0.29 (25%) in RPBE. In rev-vdW-DF2, all of them were too strong. RPBE's error is mostly that of NH₃ and two alkanes, which it binds too weakly or not at all. In rev-vdW-DF2, 7 differences between them of over 0.2 eV (0.61 on average) were 25% off, and 100% had the right sign. So rev-vdW-DF2 missed our pass mark (0.2 eV and 25%, with differences under 50% off and 85% right in sign). Trends between faces are barely tested. No measured case had a halogen, a precursor or a large ligand, or was on Mo or a compound.", "That check is of clean faces. Among spectators only two values were checked, water's binding among O on Ru and CO's barrier to burning among O on Rh (with 0.44 of a layer, against the measured 0.5), and the mean absolute error was 0.18 eV (20% of the mean size) in rev-vdW-DF2, 0.33 (37%) in r²SCAN+rVV10, 0.18 (21%) in optB88-vdW and 0.27 (30%) in RPBE. These are too few for a pass.", "A lower arrangement may exist. A fragment that is no step's reactant has seldom had such a start.", "Of 161 random states and tops on covered faces, a search twice as long from another seed found one lower by over 0.1 eV for 29 (18%), by 1.12 eV at most, and only a higher one for 25. It found one for 1 of the 2 that had none.", "In 14 random cases with no spin in the narrower cells, VASP's r²SCAN+rVV10 gave the saddles' heights over their two ends within 0.008 eV of this program's on average (1.0% of their mean size), and 0.04 eV at worst."], "search": "The learned potential PET-MAD relaxed 120 starts, and then 64 changes to the lowest. Some were set aside, as it broke up (12 starts); it bonded to a spectator (3 starts). Another learned potential relaxed the lowest again. DFT relaxed 4 of the proposed structures.", "reaction": "SiH4(g) + HI(g) → SiH2I* + 1.5 H2(g)", "its_energy_eV": {"covered": {"rev-vdW-DF2": -1.9, "r²SCAN+rVV10": -2.03, "optB88-vdW": -1.98, "RPBE": -1.15, "range": "0.88 eV, 50% of their mean size (0.13 eV without RPBE)", "signs": "agree"}, "clean": {"rev-vdW-DF2": -1.83, "r²SCAN+rVV10": -1.95, "optB88-vdW": -1.88, "RPBE": -1.16}}, "rise_from_the_clean_face_eV": {"rev-vdW-DF2": -0.07, "r²SCAN+rVV10": -0.08, "optB88-vdW": -0.1, "RPBE": 0.01, "range": "0.11 eV, of values near zero (0.03 eV without RPBE)", "signs": "too near zero to tell"}, "in_rev-vdW-DF2": {"bonded": "Si to 1 Si", "bonded_on_the_clean_face": "Si to 1 Si", "bonds_to_the_slab_Å": {"Si1–Si(s)": [2.35]}, "own_bonds_Å": {"Si1–H2": 1.5, "Si1–H3": 1.5, "Si1–I4": 2.51}, "bader_charge_e": -0.25, "bader_charges_e": {"Si1": 1.58, "H2": -0.64, "H3": -0.65, "I4": -0.54}, "work_function_eV": {"the_layer_alone": 3.72, "with_it": 4.05}, "wavenumbers_cm-1": "15 28 56 105 264 325 427 585 681 889 2089 2129", "to_the_nearest_spectators_Å": ["I4–H(l) 3.17", "I4–H(l) 3.32", "I4–H(l) 3.86"], "structure_Å": "Si1 0.00 0.00 2.26; H2 -1.42 -0.21 2.67; H3 0.44 1.32 2.82; I4 1.30 -1.70 3.58; Si(s) 0.50 -0.37 0.00; H(l) 3.41 -3.52 2.07; H(l) 3.62 0.29 2.28; H(l) -0.69 -4.77 2.38"}, "notes": ["Some of the clean face's values are from a cell of another width."], "run_times": ["a search for a fragment's layers with the learned potential PET-MAD (200 atoms): 3,803 s on 16 vCPUs (AMD EPYC).", "anneals by molecular dynamics, and relaxations with a learned potential, and not DFT (150 atoms): 98 s on one shared H100.", "relaxations with a learned potential, and not DFT, 2 runs (150 to 154 atoms): 2 to 4 s each on one shared H100.", "rev-vdW-DF2 relaxation of a slab in our DFT code, 8 runs (150 to 154 atoms): 101 to 923 s each on 16 vCPUs (AMD EPYC, Intel Xeon).", "rev-vdW-DF2 single point on a slab in our DFT code, with a search for lower electronic states, 4 runs (150 to 154 atoms): 44 to 1,449 s each on 16 vCPUs (AMD EPYC, Intel Xeon).", "a search for a fragment's poses with the learned potential PET-MAD (124 atoms): 361 s on 16 vCPUs (Intel Xeon).", "a search for a fragment's poses among spectators with the learned potential PET-MAD (154 atoms): 1,173 s on 16 vCPUs (AMD EPYC).", "r²SCAN+rVV10 single point on a slab in our DFT code, with a search for lower electronic states, 2 runs (150 to 154 atoms): 278 to 560 s each on 16 vCPUs (AMD EPYC, Intel Xeon).", "optB88-vdW single point on a slab in our DFT code, with a search for lower electronic states, 2 runs (150 to 154 atoms): 113 to 192 s each on 16 vCPUs (AMD EPYC, Intel Xeon).", "RPBE single point on a slab in our DFT code, with a search for lower electronic states, 2 runs (150 to 154 atoms): 148 to 289 s each on 16 vCPUs (Intel Xeon).", "rev-vdW-DF2 force constants of an adsorbate by finite differences in our DFT code (154 atoms): 1,581 s on 16 vCPUs (Intel Xeon)."]}